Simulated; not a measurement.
{"step": "CH3C(CH2)CH2* → tmm* + H*", "abbreviations": {"tmm": "trimethylenemethane, C4H6"}, "face": "HfN(100)", "about": "Part of a network of reactions for the thermal atomic layer deposition of HfN on itself. The slab was cut from the crystal at rev-vdW-DF2's lattice (a = 4.529 Å), and is 6.9 Å thick, with its lowest 50% of atoms held and Hf and N outermost. In rev-vdW-DF2 it had the lowest surface energy of 6 endings with the film's own formula, of 6 low-index faces that aren't polar, each in its smallest cell. In rev-vdW-DF2's tests of this slab with Cl, CO and an adatom, a finer k-mesh than the energies' moved an energy of adsorption by up to 0.02 eV (1.1%), a wider cell (where the site was the same) by 0.01 eV (0.6%), and more held layers by 0.07 eV (3.0%), where the percentages are of those energies' mean size. Its low work function can bring the program's warning of density in the vacuum, but 7.5 Å more vacuum moved the energies of NH₃, NH₂ and Br by at most 0.001 eV (0.1% of their binding). Vibrations are taken on a rigid slab, so by the reduced mass the stretch of a bond to one of its N, other than H's, can be a quarter or more too low.", "method": "Plane-wave PAW DFT in our DFT code. rev-vdW-DF2 made the structures and vibrations, from starts that learned potentials proposed, and r²SCAN+rVV10, optB88-vdW and RPBE are single points on those structures. optB88-vdW is close kin to rev-vdW-DF2, so their agreement shows little, and RPBE has no dispersion, so it binds large fragments too weakly. A star marks what is adsorbed. Each fragment is alone in its cell on a clean face, where a film that grows is crowded and rough. Energies are electronic, with no zero-point energy unless they say so. The slab is Hf40N40, with its lowest 40 atoms held, in a cell of 1.03 nm² by 25 Å, with a dipole correction. Its k-mesh is 2×2 shifted for structures and 3×3 for energies, which are extrapolated from a Gaussian smearing of 0.2 eV. Each energy had a search for lower electronic states. rev-vdW-DF2's also tested for a magnet, and the other methods have spin only where it found one. Wavenumbers are with the slab held still, so by the reduced mass the stretch of a bond to one of its atoms is too low, by up to about half where that atom is much the lighter. Reactants and products are each at their lowest found, and apart, from runs that aren't among those timed here. Atoms count as bonded within 1.22 times the sum of their covalent radii plus 0.1 Å, and hollows of different stacking aren't told apart.", "search": "The learned potential PET-MAD began 18 scans and 40 guesses with the bonds half made, and refined the lowest, which it also tried at 24 other places. Another learned potential climbed from 32 copies of the lowest tops. DFT tried 3 of the lowest paths, and a lower one may exist. Moves between sites and conformers are taken to be faster than the step. One calculator jumped between all these structures, which is the likely cause of any warning on its trajectory's energy.", "known_errors": ["Against 15 barriers of small molecules on Ru, Rh, Ir and NiAl, derived from measurements (three are those of functionals that match molecular beams, one of them RPBE), the mean absolute error was 0.41 eV (46% of the mean size) in rev-vdW-DF2, 0.50 (55%) in r²SCAN+rVV10, 0.35 (39%) in optB88-vdW and 0.16 (18%) in RPBE. On average rev-vdW-DF2 put the 7 from the gas 0.56 eV (77%) too low, the 5 splittings on the surface 0.29 eV (31%) too low and the 3 recombinations 0.28 eV (22%) too high. In rev-vdW-DF2, 29 differences between them of over 0.2 eV (0.87 on average) were 58% off, and 86% had the right sign. So rev-vdW-DF2 missed our pass mark (0.2 eV and 25%, with differences under 50% off and 85% right in sign). RPBE met it. Trends between faces are barely tested. No measured case had a halogen, a precursor or a large ligand, or was on Mo or a silicide.", "A random 162 steps were searched again on PET-MAD alone, about three times as hard and from another seed. In rev-vdW-DF2 its top was over 0.1 eV lower (about 14% of a typical barrier) in 24, and that much higher in 11. Only 10 of the lower ones were converged saddles that lead to the products, and those were at most 0.5 eV lower.", "As a test of the program alone, VASP made r²SCAN+rVV10 single points on the same structures for 1099 steps of smaller fragments without spin. Its barriers differed from our DFT code's by a mean 0.004 eV (0.6% of their mean size), and by at most 0.03."], "outcome": "The top is a saddle that was converged on DFT's forces, with a negative curvature along its mode. DFT relaxations from its two sides gave the structures before and after it. Those could stop at 0.05 eV/Å, so either may be a shelf and no true minimum.", "top_above_the_reactants_eV": {"rev-vdW-DF2": 1.32, "r²SCAN+rVV10": 1.25, "optB88-vdW": 1.27, "RPBE": 1.31, "range": "0.07 eV, 5% of their mean size (0.07 eV without RPBE)"}, "reaction_energy_eV": {"rev-vdW-DF2": -0.09, "r²SCAN+rVV10": -0.41, "optB88-vdW": -0.24, "RPBE": -0.13, "range": "0.32 eV, 147% of their mean size (0.32 eV without RPBE)", "signs": "agree"}, "rates": {"about": "By transition-state theory, at kT/h over the highest in free energy of the top and the two sides, with no tunnelling, diffusion or count of equivalent paths. Where two fragments meet, a constant is per site, and is to be multiplied by both coverages. The adsorbate's atoms vibrate harmonically on a rigid slab, with imaginary modes and those under 50 cm⁻¹ raised to that, which understates the entropy of what is loosely bound.", "°C": [200, 300, 400], "forward": {"rev-vdW-DF2_zero_point_change_to_the_top_eV": -0.21, "rev-vdW-DF2_prefactor_over_the_top_at_300_°C_per_s": "5.0e+12", "log10_rate_constant_per_s": {"rev-vdW-DF2": [0.8, 2.9, 4.4], "r²SCAN+rVV10": [1.5, 3.5, 4.9], "optB88-vdW": [1.4, 3.4, 4.8], "RPBE": [0.9, 3.0, 4.5], "range": [0.7, 0.6, 0.5], "range_without_RPBE": [0.7, 0.6, 0.5]}}, "backward": {"rev-vdW-DF2_zero_point_change_to_the_top_eV": -0.03, "rev-vdW-DF2_prefactor_over_the_top_at_300_°C_per_s": "1.6e+13", "log10_rate_constant_per_s": {"rev-vdW-DF2": [-1.6, 1.0, 2.9], "r²SCAN+rVV10": [-4.3, -1.2, 1.0], "optB88-vdW": [-2.6, 0.2, 2.2], "RPBE": [-1.9, 0.8, 2.6], "range": [2.7, 2.2, 1.9], "range_without_RPBE": [2.7, 2.2, 1.9]}}}, "in_rev-vdW-DF2": {"apart": {"CH3C(CH2)CH2*": "C to 1 Hf (×2)", "tmm*": "C to 1 Hf (×3)", "H*": "H to 1 Hf"}, "along_the_path": {"before": {"eV_against_the_top_on_the_structures_mesh": -1.28, "parting_C8–H11_Å": 1.1, "bonded": "C to 1 Hf (×2)"}, "top": {"eV_against_the_top_on_the_structures_mesh": 0.0, "parting_C8–H11_Å": 1.76, "bonded": "C to 1 Hf (×2); H to 2 Hf"}, "after": {"eV_against_the_top_on_the_structures_mesh": -0.21, "parting_C8–H11_Å": 2.66, "bonded": "C to 1 Hf (×2); H to 2 Hf"}}, "at_the_top": {"bonds_to_the_slab_Å": {"C1–Hf(s)": [2.37], "C5–Hf(s)": [2.37], "H11–Hf(s)": [2.2, 2.2]}, "own_bonds_Å": {"C1–C4": 1.47, "C4–C5": 1.47, "C4–C8": 1.4}, "bader_charge_e": -1.31, "bader_charges_e": {"C1": -0.38, "C4": -0.0, "C5": -0.38, "C8": -0.1}, "work_function_eV": {"clean": 2.87, "with_it": 3.45}, "d_band_centre_of_the_bonded_atoms_when_clean_eV": 1.44, "largest_move_of_a_slab_atom_Å": 0.21, "wavenumbers_cm-1": "742i 43 112 127 236 343 346 408 444 518 563 607 615 827 831 840 859 914 978 985 1008 1053 1279 1321 1391 1417 1447 2920 2925 2987 2990 3022 3097", "structure_Å": "C1 0.00 0.00 2.41; H2 -1.00 -0.38 2.67; H3 0.18 0.96 2.91; C4 1.06 -0.98 2.66; C5 0.83 -2.40 2.41; H6 -0.19 -2.72 2.68; H7 1.57 -3.05 2.89; C8 2.35 -0.53 3.00; H9 3.09 -1.25 3.37; H10 2.49 0.49 3.35; H11 3.27 -0.25 1.52; Hf(s) -0.11 0.30 0.06; Hf(s) 0.90 -2.73 0.06; Hf(s) 2.96 1.25 -0.05; Hf(s) 3.92 -1.65 -0.05"}}, "run_times": ["a search for a fragment's poses with the learned potential PET-MAD (91 atoms): 322 s on 16 vCPUs (AMD EPYC).", "a search for a step's saddles with the learned potential PET-MAD (91 atoms): 1,023 s on 16 vCPUs (AMD EPYC).", "rev-vdW-DF2 search for a saddle and its ends in our DFT code, with the learned potential PET-MAD choosing the steps, 2 runs (91 atoms): 851 to 2,127 s each on 16 vCPUs (AMD EPYC, Intel Xeon).", "rev-vdW-DF2 relaxation of a slab in our DFT code (80 atoms): 41 s on 16 vCPUs (AMD EPYC).", "rev-vdW-DF2 single point on a slab in our DFT code, with a search for lower electronic states, 3 runs (80 to 91 atoms): 50 to 641 s each on 16 vCPUs (AMD EPYC, Intel Xeon).", "r²SCAN+rVV10 single point on a slab in our DFT code, with a search for lower electronic states, 2 runs (80 to 91 atoms): 185 to 747 s each on 16 vCPUs (AMD EPYC, Intel Xeon).", "optB88-vdW single point on a slab in our DFT code, with a search for lower electronic states, 2 runs (80 to 91 atoms): 68 to 182 s each on 16 vCPUs (AMD EPYC, Intel Xeon).", "RPBE single point on a slab in our DFT code, with a search for lower electronic states, 2 runs (80 to 91 atoms): 60 to 222 s each on 16 vCPUs (AMD EPYC, Intel Xeon).", "searches for saddles and their ends with a learned potential, and not DFT (91 atoms): 32 s on one shared H100.", "rev-vdW-DF2 force constants of an adsorbate by finite differences in our DFT code, 2 runs (91 atoms): 775 to 1,344 s each on 16 vCPUs (AMD EPYC, Intel Xeon)."]}